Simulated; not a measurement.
{"formula": "Zn3O(SO4)2", "space_group": "P2_1/m", "property": "point defect", "of": {"defect": "Al on Zn's site", "site": ["Zn", "2a", 0, 0, 0]}, "method": {"name": "r²SCAN supercell at one k-point, searched from several starting structures in PBEsol, corrected for its size, and set against HSE06's band edges", "program": "VASP 6.6.1, with our DFT code for the band edges and the permittivity, and pydefect 0.10.1 for the correction"}, "notes": ["Charges from +1 to −1 were calculated, in a supercell of 84 atoms whose images lie 9.9 Å apart. There, at one mean-value k-point, away from Γ, VASP relaxed twelve defect structures with PBEsol, and then, with r²SCAN, the best at each charge that the defect held. A relaxation stops, often at its first step in the second functional, once it is predicted to gain under 4 meV more in the first or 8 meV in the second, and that gain is counted. One that runs out of steps may have up to 50 meV left. The size correction (after Kumagai and Oba) uses a static permittivity of 7.2 to 14.0 by axis. Of three sites it is on the one that is lowest at a charge of +1, by 0.28 and 0.33 eV in PBEsol. Its other charges were started only there, and on another site its levels may differ.", "Only the nearest neighbours are listed, so longer bonds may be left out.", "The remaining notes are on the crystal's structure and ground state.", "The gap in r²SCAN is typically 20 to 30% too narrow, by our tests."], "caution": "Some of these results are doubtful; see the notes after them.", "values": {"stable_charges": null, "transition_levels": null, "formation_energy_with_fermi_level_at_valence_band_top_eV": null, "formation_energy_with_fermi_level_in_mid_gap_eV": null}, "structure": {"cell": {"a": 7.397, "b": 6.651, "c": 7.934, "beta": 117.83}, "sites": [["Zn", "2a", 0, 0, 0], ["Zn", "2e", 0.1662, 0.25, 0.7778], ["Zn", "2e", 0.3743, 0.25, 0.2572], ["S", "2e", 0.5556, 0.25, 0.7143], ["S", "2e", 0.8489, 0.25, 0.3], ["O", "2e", 0.1301, 0.25, 0.008], ["O", "2e", 0.3983, 0.25, 0.5135], ["O", "2e", 0.4529, 0.25, 0.8351], ["O", "2e", 0.6333, 0.25, 0.2556], ["O", "2e", 0.9775, 0.25, 0.506], ["O", "4f", 0.1085, 0.5698, 0.7869], ["O", "4f", 0.3108, 0.5703, 0.2422]], "relaxed_in": "r²SCAN", "starting_structure": "a measured one from the Crystallography Open Database"}, "ground_state": {"method": "r²SCAN", "program": "our DFT code", "energy_above_hull_meV_per_atom": 6, "magnetic_order": "none"}, "notes_on_the_results": {"notes": ["The band edges are HSE06's, by our DFT code, 5.6 eV apart. Aligned by the mean electrostatic potential, HSE06's valence-band top lies 0.96 eV below r²SCAN's, and its conduction-band bottom 0.51 eV above r²SCAN's, whose gap is 4.15 eV with the supercell's settings. Unless it is said below, a deep level stays put while those edges move, so its depth changes by that edge's shift.", "The defect's levels aren't settled, since at a charge of −1 the whole cell rearranged. Started from the same rearrangement, the perfect supercell gains nothing that matters in PBEsol, so the rearrangement is the defect's own, and reaches too far for this cell.", "The study goes on without counting those runs of the defect, so none of the numbers below is settled. That leaves no calculated state at a charge of −1, though one there may be stable. It may lie far lower, so any formation energy below may be far too high, and any charge beyond those that were calculated is a guess. As the Fermi level rises through the gap, the defect's charge goes from +1 to 0. (+1/0) lies 5.26 eV above the valence-band top and 0.36 eV below the conduction-band bottom: its electron traps itself on a single Zn (one with 5 O neighbours). That comes from the closed shell's own orbital, counted from the band edge, which avoids the self-interaction that spreads such a carrier. This level moves with that edge, so HSE06's shift is no part of its depth.", "At a charge of +1, it has 6 O at 1.83 to 2.02 Å, where Zn had 6 O at 1.91 to 2.25 Å. At a charge of 0 the defect has the trapped electron. 54% of its orbital is on one Zn, with 17% in all on two O nearby. The Zn's 5 bonds to O, of 1.93 to 2.31 Å, lengthen by between 0.17 and 0.26 Å. The Zn moves 0.20 Å relative to those neighbours.", "Formation energy, not settled: 0.82 eV with the Fermi level in mid-gap (−1.99 eV at the valence-band top and 3.26 eV at the conduction-band bottom), under the conditions of growth that favour the defect most, with chemical potentials, counted from the elements at 0 K, of −5.71 eV for Al and −1.41 eV for Zn, in equilibrium with solid ZnO from the Materials Project, solid ZnSO₄ (structure by analogy), solid ZnS from the Materials Project and solid ZnAl₂O₄ from the Materials Project. Where the energy is below zero, the defect would form until it had moved the Fermi level. These energies put the crystal 6 meV per atom above its competing phases of other formulas, which is within the functional's error, so it is taken as level with them, which narrows the chemical potentials' range or fixes them.", "At a charge of 0 the defect can capture a hole from the valence-band top, which frees 5.26 eV. Its luminescence isn't settled, since its levels aren't, so these numbers are only for information. The atoms then move, by 4.4 amu^½ Å in mass-weighted distance, and give 1.82 eV to phonons, so the emission peaks at 3.44 eV. Of that relaxation, 0.43 eV is the correction for the cell's size, mostly for the ions' polarisation beyond it. The motion and its forces are only those within the cell. By the forces that set off that motion, the phonons' mean energy is 60 meV, and so the Huang–Rhys factor is 30. That makes the band 0.78 eV wide at half its height in the cold, and 0.86 eV at 300 K. The two states' parabolas cross 1.6 eV up, which is the classical barrier to capture without light. Any error in HSE06's gap passes into these energies.", "At a charge of −1 at least one starting structure didn't settle, or rearranged the whole cell, and is left out. At a charge of −1 the extra electrons spread widely from each of the search's usual starting structures that settled in PBEsol, whose conduction band lies too low. So four distorted starting structures were relaxed again at a k-point where that band lies 0.88 eV higher. The lowest structure that kept those electrons localised is the best at that charge back at the usual k-point, but its distortion reaches too far for this cell. A DX centre isn't ruled out.", "These further numbers aren't settled. A state at a charge of −1 isn't counted, since the whole cell rearranged. If it is counted, then by r²SCAN's own states, at +1 and −1, without the trapped one, (+1/−1) lies 0.76 eV below the conduction-band bottom."], "on_the_method": {"known_error": "Twenty donors' levels were 0.15 eV from measured ones on average, but the seven deeper than 0.1 eV were 0.4 off and the worst 1.4; formation energies were 0.5 eV off for Schottky and Frenkel pairs, nearly all in halides, and a like calculation of neutral oxygen vacancies was 0.8 eV off."}}, "run_times": {"this_property": ["Our DFT code, r²SCAN single point (28 atoms, 36 k-points): 11 s on 4 vCPUs (AMD EPYC).", "Our DFT code, HSE06 single point (28 atoms, 20 k-points): 59 s on 16 vCPUs (AMD EPYC).", "Our DFT code, r²SCAN single point with band energies (28 atoms, 64 k-points, bands at 4 k-points): 9 s on 16 vCPUs (AMD EPYC).", "Our DFT code, r²SCAN DFPT Γ-point phonons, permittivity and Born charges with their ground state (28 atoms, 36 k-points, further k-points of its own for the field's response): 91 s on 16 vCPUs (AMD EPYC).", "pydefect, finite-size charge corrections, 19 runs: 2 to 5 s each on 4 vCPUs (AMD EPYC), summing to 49 s.", "Its runs, timed or not, include those on the perfect crystal, and any on an element, but not those behind its hull of competing phases."]}}